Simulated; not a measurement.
{"formula": "ScCoC", "space_group": "C2/m", "property": "electric field gradients and quadrupole couplings", "method": {"name": "r²SCAN", "program": "dft", "known_error": "In our tests on 74 crystals, 83 quadrupole couplings of various elements lay typically 10% from the measured ones, and within 25% four times in five, though small ones can be far off."}, "notes": ["The gradients are for atoms at rest. Vzz is the tensor's principal value of largest size. A coupling is the size of eQVzz/h, for the isotope's tabulated quadrupole moment Q (Stone, IAEA, INDC(NDS)-0833, 2021).", "The remaining notes are on the crystal's structure and ground state.", "r²SCAN puts the magnetic metals Cr, Fe and Co too low in energy beside many of their compounds, so one that has been made can seem unstable, most of all where that element is among its competing phases."], "caution": "Some of these results are doubtful; see the notes after them.", "structure": {"cell": {"a": 8.646, "b": 3.218, "c": 5.425, "beta": 106.39}, "sites": [["Sc", "4i", 0.1075, 0, 0.3217], ["Co", "4i", 0.3457, 0, 0.1138], ["C", "4i", 0.2145, 0, 0.7601]], "relaxed_in": "r²SCAN", "starting_structure": "a calculated one from the Alexandria database"}, "values": {"sites": {"Sc": {"Vzz_1e21_V_per_m2": 1.65, "asymmetry": 0.83, "Vzz_axis": "at 39° to its shortest bond (to C)", "isotope": "45Sc", "quadrupole_coupling_size_MHz": 8.79, "highest_NQR_line_MHz": 1.75}, "Co": {"Vzz_1e21_V_per_m2": -3.79, "asymmetry": 0.78, "isotope": "59Co", "quadrupole_coupling_size_MHz": 38.5, "highest_NQR_line_MHz": 7.72}, "C": {"Vzz_1e21_V_per_m2": 1.35, "asymmetry": 0.54}}}, "ground_state": {"method": "r²SCAN", "program": "dft", "energy_above_hull_meV_per_atom": 114, "magnetic_order": "none"}, "notes_on_the_results": {"notes": ["At Co and C, a coarser mesh of k-points may change the gradient by up to a quarter, or by 0.04 × 10²¹ V/m² where it is small.", "Where the asymmetry is near 1, Vzz's sign and axis say little.", "The remaining notes are on the crystal's structure and ground state.", "Another structure of this formula, one built by analogy with a form of LuCoC, in space group P4_2/mmc, lies 72 meV per atom below the crystal."]}, "run_times": {"this_property": ["r²SCAN single point with electric field gradients, 2 runs (6 atoms): 14 s (2,800 k-points) and 21 s (5,408 k-points) on 16 vCPUs."]}}